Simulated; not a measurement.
{"series": "β-Hydride elimination from NHiPr in MCl2(NHiPr), in the gas", "what_changes": "the central atom, M", "about": "These values are gathered from the members' own records, and the series may have further members that aren't given here. A pair of members is compared in the methods that have both. The methods disagree on it if two put it in opposite orders, each by more than any stated margin, and it's otherwise too close to tell if one is within that margin. Signs are counted likewise. A percentage is null where the mean size is within the margin. Agreement between methods doesn't show that they're right.", "quantities": [{"quantity": "the reaction's enthalpy at 298 K, in kJ/mol", "methods_and_checks": ["Single points, in Gaussian bases, on PBE0-D3(BJ) structures, with shared vibrational and spin–orbit terms. CCSD(T) is in a triple-zeta basis, with MP2's correction to quadruple zeta. A member may never have been made. The check that follows covers only the members that are marked as within it. On 16 measured enthalpies of reductive elimination (of H2, CH4, SiH4 or a halogen, mostly from groups 13 and 14), ωB97M-V is off by a mean of 11 kJ/mol (3.7%), and passes the marks that were set beforehand."], "members": [{"member": "BCl2(NHiPr)", "ωB97M-V": 213.9, "PBE0-D3(BJ)": 222.7, "r²SCAN-D4": 213.8, "ωB97M(2)": 215.3, "CCSD(T)": 211.1}, {"member": "AlCl2(NHiPr)", "ωB97M-V": 169.7, "PBE0-D3(BJ)": 176.3, "r²SCAN-D4": 172.9, "ωB97M(2)": 171.4, "CCSD(T)": 171.5}, {"member": "GaCl2(NHiPr)", "ωB97M-V": 112.2, "PBE0-D3(BJ)": 120.8, "r²SCAN-D4": 114.3, "ωB97M(2)": 119.2, "CCSD(T)": 120.3}, {"member": "InCl2(NHiPr)", "ωB97M-V": 78.4, "PBE0-D3(BJ)": 86.8, "r²SCAN-D4": 81.8, "ωB97M(2)": 85.6, "CCSD(T)": 85.8}], "agreement": {"margin": 4.0, "all methods": {"on_each_member's_sign": {"agree": 4, "disagree": 0}, "on_each_pair's_order": {"agree": 6, "disagree": 0}}, "PBE0-D3(BJ) against ωB97M-V": {"on_each_member's_sign": {"agree": 4, "disagree": 0}, "on_each_pair's_order": {"agree": 6, "disagree": 0}, "mean_difference": 8.1, "mean_absolute_difference_as_percent_of_the_mean_size": 5.6, "mean_absolute_difference_in_changes_between_members_as_percent_of_their_mean_size": 1.5}, "r²SCAN-D4 against ωB97M-V": {"on_each_member's_sign": {"agree": 4, "disagree": 0}, "on_each_pair's_order": {"agree": 6, "disagree": 0}, "mean_difference": 2.15, "mean_absolute_difference_as_percent_of_the_mean_size": 1.5, "mean_absolute_difference_in_changes_between_members_as_percent_of_their_mean_size": 2.5}, "ωB97M(2) against ωB97M-V": {"on_each_member's_sign": {"agree": 4, "disagree": 0}, "on_each_pair's_order": {"agree": 6, "disagree": 0}, "mean_difference": 4.33, "mean_absolute_difference_as_percent_of_the_mean_size": 3.0, "mean_absolute_difference_in_changes_between_members_as_percent_of_their_mean_size": 4.9}, "CCSD(T) against ωB97M-V": {"on_each_member's_sign": {"agree": 4, "disagree": 0}, "on_each_pair's_order": {"agree": 6, "disagree": 0}, "mean_difference": 3.62, "mean_absolute_difference_as_percent_of_the_mean_size": 3.5, "mean_absolute_difference_in_changes_between_members_as_percent_of_their_mean_size": 8.3}}}, {"quantity": "the saddle point's enthalpy over the separate reactants at 298 K, in kJ/mol", "methods_and_checks": ["Single points, in Gaussian bases, on PBE0-D3(BJ) structures, with shared vibrational and spin–orbit terms. CCSD(T) is in a triple-zeta basis, with MP2's correction to quadruple zeta. A member may never have been made. The check that follows covers only the members that are marked as within it. A check on 9 measured activation energies (of β-hydride elimination from alkyls of B, Al and Ga, and of the decay of SiH4, Si2H6 and GeH4) missed its marks, as only 5 gave a saddle in PBE0. With ωB97M-V added for such saddles, 9 of the same cases give one, and ωB97M-V is off by a mean of 10 kJ/mol (6.3%), and most on Si2H6, whose saddle lies under its products. Its changes between like molecules are 83% off, and too few are clear for a verdict."], "members": [{"member": "BCl2(NHiPr)", "ωB97M-V": 218.5, "PBE0-D3(BJ)": 214.0, "r²SCAN-D4": 208.8, "ωB97M(2)": 224.9, "CCSD(T)": 227.4}, {"member": "AlCl2(NHiPr)", "note": "In enthalpy the saddle lies below the separate products, so parting those takes more than this barrier.", "ωB97M-V": 127.8, "PBE0-D3(BJ)": 120.4, "r²SCAN-D4": 110.9, "ωB97M(2)": 132.8, "CCSD(T)": 134.8}, {"member": "GaCl2(NHiPr)", "ωB97M-V": 144.7, "PBE0-D3(BJ)": 140.1, "r²SCAN-D4": 129.3, "ωB97M(2)": 148.0, "CCSD(T)": 148.3}, {"member": "InCl2(NHiPr)", "ωB97M-V": 131.9, "PBE0-D3(BJ)": 130.1, "r²SCAN-D4": 119.6, "ωB97M(2)": 134.3, "CCSD(T)": 136.3}], "agreement": {"margin": 4.0, "all methods": {"on_each_member's_sign": {"agree": 4, "disagree": 0}, "on_each_pair's_order": {"agree": 5, "disagree": 0, "too_close_to_tell": 1}}, "PBE0-D3(BJ) against ωB97M-V": {"on_each_member's_sign": {"agree": 4, "disagree": 0}, "on_each_pair's_order": {"agree": 6, "disagree": 0}, "mean_difference": -4.57, "mean_absolute_difference_as_percent_of_the_mean_size": 2.9, "mean_absolute_difference_in_changes_between_members_as_percent_of_their_mean_size": 5.9}, "r²SCAN-D4 against ωB97M-V": {"on_each_member's_sign": {"agree": 4, "disagree": 0}, "on_each_pair's_order": {"agree": 6, "disagree": 0}, "mean_difference": -13.6, "mean_absolute_difference_as_percent_of_the_mean_size": 8.7, "mean_absolute_difference_in_changes_between_members_as_percent_of_their_mean_size": 8.7}, "ωB97M(2) against ωB97M-V": {"on_each_member's_sign": {"agree": 4, "disagree": 0}, "on_each_pair's_order": {"agree": 5, "disagree": 0, "too_close_to_tell": 1}, "mean_difference": 4.28, "mean_absolute_difference_as_percent_of_the_mean_size": 2.7, "mean_absolute_difference_in_changes_between_members_as_percent_of_their_mean_size": 4.8}, "CCSD(T) against ωB97M-V": {"on_each_member's_sign": {"agree": 4, "disagree": 0}, "on_each_pair's_order": {"agree": 5, "disagree": 0, "too_close_to_tell": 1}, "mean_difference": 5.98, "mean_absolute_difference_as_percent_of_the_mean_size": 3.8, "mean_absolute_difference_in_changes_between_members_as_percent_of_their_mean_size": 6.5}}}]}